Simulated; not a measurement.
{"property": "adsorption energy", "adsorbate": "Pt(acac)2", "adsorbate_name": "bis(acetylacetonato)platinum", "adsorbate_formula": "C10H14O4Pt", "surface": "bare Cu(111)", "series": ["Adsorption of compounds of Pt on bare Cu(111), changing the ligands", "Adsorption of the compounds M(acac)2 on bare Cu(111), changing the central atom M"], "definition": "The energy of the slab with one adsorbate, less those of the relaxed clean slab and the free adsorbate, so that a negative one means binding. It has no zero-point, thermal or spin–orbit term.", "method": "Plane-wave PAW DFT, with a dipole correction and Gaussian smearing of 0.2 eV, extrapolated to none. r²SCAN+rVV10 relaxed the slabs at a cutoff of 570 eV with a shifted 2×2 mesh, and their energies are single points with a shifted 3×3 mesh. rev-vdW-DF2 and vdW-DF2 each relaxed the lowest structure and its references again, with no search of its own (so a looser form may be lower in it) and with the slab scaled to its own lattice, at 510 eV (570 for vdW-DF2). The free adsorbate is in a box, at Γ with 0.01 eV of smearing, relaxed from a conformer that the learned potential OrbMol chose. The DFT code's cutoffs are the middle of a smooth edge, and its single points have its search for lower electronic states. The slab's runs have no spin.", "slab": "The slab was cut from the bulk crystal, with 4 atomic layers. The lowest 2 are held at the bulk's places. Its pattern was then repeated in a wider cell. Its cell has 108 Cu, and one adsorbate on one side, which is 0.67 per nm².", "search": "The learned potential PET-MAD with D3 and another learned potential proposed poses from 240 starts and 64 further moves. DFT took a few steps in 7 trials, and went on to relax 3. The search was for the whole molecule, and didn't look for its reactions, whose products may lie much lower. Starts were put in contact, so a barrier may lie between the gas and a structure here.", "known_errors": "Against 16 measured energies of NH₃ and small organic molecules on Cu, Ag, Au and Pt, r²SCAN+rVV10 failed our check. It missed them by 0.22 eV on average (31% of their mean), always binding too strongly, and changes between like cases by 0.22 eV (42%). The other methods' errors in the energies were 11% in rev-vdW-DF2, 34% in vdW-DF2 and 55% in RPBE (4 cases). None of those adsorbates had Pt. Against the RPA on its own structures, on Cu, Ru, Mo and TiN, r²SCAN+rVV10 bound molecules more strongly by 0.42 eV on average (44%, in 38 cases), and atoms and radicals by 0.45 eV (12%, in 17). rev-vdW-DF2 did so by 21% and 13%. In 70 random cases, two searches that were at least as thorough as this one differed by over 0.05 eV in five (by up to 1.2 eV, or about 50%), and in a sixth only one of them found a minimum with the molecule whole. So a lower structure is missed in a few per cent or more. In 25 cases, 1.3 to 2 times the area moved the energy by 0.02 eV on average (1%), and 0.19 at most. On ten metallic faces two more held layers moved CO's and O's energies by 0.06 eV on average (2%), and by 0.13 at most.", "adsorption_energy_eV": {"r²SCAN+rVV10": -2.08, "rev-vdW-DF2": -1.54, "vdW-DF2": -1.2}, "agreement": "The 3 functionals agree on the sign. They span 0.88 eV, or 42% of r²SCAN+rVV10's value.", "log10_of_the_desorption_rate_per_s": {"about": "Only an estimate, which takes the binding energy for the barrier. Its prefactor of 1e16 per second is assumed, and could be off by two or three powers of ten. Each 0.1 eV of error in the energy is about another, and r²SCAN+rVV10 mostly binds too strongly, so the true rate is probably higher, and may lie outside the range. A reaction may come first.", "150 °C": {"r²SCAN+rVV10": -9, "range_over_the_functionals": [-9, 2]}, "300 °C": {"r²SCAN+rVV10": -2, "range_over_the_functionals": [-2, 5]}}, "in_r²SCAN+rVV10": {"geometry": {"about": "A bond here is a distance within 0.4 Å of the sum of two covalent radii, or 0.3 Å with H.", "binding": "Its Pt is bonded to 2 Cu of the surface.", "bonds_to_the_surface": {"adsorbate Pt (which had bonds to 4 O) to surface Cu": {"ang": [2.95, 2.95], "bond_index_ICOBI": [0.06, 0.06]}}, "height_of_its_lowest_Pt_over_the_outermost_Cu_ang": 2.7, "its_most_changed_bonds_free_and_adsorbed_ang": {"Pt–O": [[1.979, 1.992], [1.979, 1.992], [1.979, 1.992], [1.979, 1.992]]}, "largest_move_in_the_slab_but_for_H_ang": {"Cu": 0.04}, "shortest_distance_to_its_periodic_images_ang": 4.17}, "parts_of_the_energy_eV": {"straining_the_slab": 0.03, "straining_the_adsorbate": 0.16, "between_its_periodic_images_without_the_slab": -0.01, "joining_the_two_in_those_shapes": -2.26}, "rVV10's_term_within_the_whole_eV": -1.15, "bader_charges_e": {"net_on_the_adsorbate's_atoms": -0.05, "at_its_closest_bonds_before_and_after": {"adsorbate Pt (which had bonds to 4 O)": [1.0, 0.97], "surface Cu": [-0.03, 0.03]}}, "dipole_of_the_free_adsorbate_debye": 0.0, "work_function_clean_and_covered_eV": [4.94, 3.72], "d_band_centre_of_the_clean_site_from_the_fermi_level_eV": {"Cu": -2.6}, "other_relaxed_structures": [{"binding": "Its Pt is bonded to 1 Cu of the surface.", "closest_bonds": ["adsorbate Pt (which had bonds to 4 O) to surface Cu, 2.72 Å"], "energy_from_the_same_zero_eV": -2.06}], "structure": {"about": "In Å, from the slab's nearest atom, with z along the outward normal.", "cell_ang": [[13.081, 0.0, 0.0], [-6.541, 11.329, 0.0], [0.0, 0.0, 30.0]], "adsorbate": ["Pt 1.11 1.90 2.69", "C -2.40 4.21 3.26", "C -0.97 3.88 3.00", "O -0.74 2.63 2.85", "C -0.01 4.90 3.00", "C 1.38 4.76 2.98", "C 2.25 5.95 3.23", "O 2.03 3.66 2.82", "H -2.63 5.24 3.00", "H -3.05 3.53 2.71", "H -2.60 4.07 4.33", "H -0.39 5.91 3.13", "H 1.76 6.87 2.92", "H 3.20 5.84 2.72", "H 2.45 6.01 4.31", "C -0.03 -2.15 3.23", "C 0.83 -0.96 2.97", "O 0.19 0.14 2.81", "C 2.23 -1.10 2.99", "C 3.18 -0.08 3.00", "C 4.62 -0.41 3.26", "O 2.96 1.17 2.85", "H -0.23 -2.22 4.30", "H -0.99 -2.04 2.71", "H 0.45 -3.08 2.91", "H 2.60 -2.11 3.13", "H 4.85 -1.44 2.99", "H 4.82 -0.28 4.33", "H 5.27 0.27 2.71"], "nearest_atoms_of_the_slab": ["Cu 0.00 0.00 0.00", "Cu 2.21 3.80 0.00", "Cu -2.18 3.79 -0.04", "Cu 4.39 0.01 -0.04", "Cu 2.19 1.28 0.03", "Cu 0.02 2.52 0.02", "Cu 0.01 -2.52 -0.03", "Cu 2.20 6.32 -0.03", "Cu 2.21 -1.27 0.03", "Cu 0.01 5.06 0.03", "Cu -2.18 -1.25 -0.01", "Cu 4.39 5.05 -0.01", "Cu 6.56 1.27 -0.01", "Cu -4.35 2.53 -0.01", "Cu 4.38 -2.52 -0.01", "Cu -2.17 6.31 -0.01", "Cu -4.35 5.05 -0.01", "Cu 6.56 -1.25 -0.01", "Cu -2.16 -3.77 -0.01", "Cu 2.20 -3.78 -0.01", "Cu 4.39 2.53 -0.01", "Cu 0.02 7.57 -0.01", "Cu -2.18 1.27 -0.01", "Cu 0.02 -5.03 -0.01", "Cu 2.20 8.82 0.00"]}}, "as_the_other_functionals_relaxed_it": {"rev-vdW-DF2": {"lattice_longer_by_percent": 1.3, "binding": "Its Pt is bonded to 1 Cu of the surface.", "bond_from_its_Pt_to_Cu_ang": 2.88}, "vdW-DF2": {"lattice_longer_by_percent": 5.4, "binding": "Its Pt is near enough to the surface's Cu for a long or partial bond.", "distance_from_its_Pt_to_Cu_ang": 3.08}}, "orbital_levels_from_the_vacuum_eV": {"about": "An empty level within 1.2 eV of the vacuum is left out.", "r²SCAN+rVV10": {"free_adsorbate": {"highest_filled": -4.91, "lowest_empty": -2.07}}}, "runs_below": "They are those on the slab with its adsorbate, and any that ran out of memory. The references' had like inputs, and are left out with their warnings. The first steps were stopped after six on purpose, which the DFT code can call a failure.", "run_times": ["relaxations with a learned potential, and not DFT (137 atoms): 53 s on one shared H100.", "search for poses with the learned potential PET-MAD-S 1.6.0 and D3 (137 atoms): 2,194 s on 16 vCPUs (AMD EPYC).", "r²SCAN+rVV10 first steps from several poses in the DFT code, 2 runs (137 atoms): 2,918 to 3,355 s each on 8 vCPUs (AMD EPYC).", "r²SCAN+rVV10 relaxation, 3 runs (137 atoms): 325 to 1,431 s each on 8 vCPUs (AMD EPYC, Intel Xeon).", "r²SCAN+rVV10 single point, 2 runs (137 atoms): 761 to 1,342 s each on 16 vCPUs (AMD EPYC).", "run in the DFT code that needed more memory, 4 runs: 37 to 211 s each on 8 vCPUs (AMD EPYC, Intel Xeon).", "rev-vdW-DF2 relaxation (137 atoms): 866 s on 8 vCPUs (AMD EPYC).", "rev-vdW-DF2 single point (137 atoms): 108 s on 32 vCPUs (AMD EPYC).", "vdW-DF2 relaxation (137 atoms): 919 s on 16 vCPUs (AMD EPYC).", "vdW-DF2 single point (137 atoms): 233 s on 32 vCPUs (Intel Xeon)."]}